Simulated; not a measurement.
{"formula": "BaHgPaBr6", "space_group": "P-31c", "property": "band gap", "method": {"name": "HSE06, without phonons or spin–orbit coupling", "program": "dft", "known_error": "We have no test on such magnets, and in our tests on four magnetic dioxides of actinides HSE06 missed the measured gap by 0.3 eV on average."}, "notes": ["The least direct gap is taken within one spin.", "Spin–orbit coupling, which is left out, splits a partly filled f shell, and may change this gap markedly.", "The remaining notes are on the crystal's structure and ground state.", "Few compounds of Pa have been made, so a missing competing phase is likelier than usual.", "A partly filled 5f shell has several states in r²SCAN, and a calculation can end in one that is up to 0.1 eV per atom above the lowest, with another gap and another ranking of the magnetic orders.", "r²SCAN puts the filled 5f levels of protactinium too high and the empty ones too low, so the real gap may be much wider than r²SCAN's, as it was by 1.5 to 2 eV in our tests of three dioxides.", "r²SCAN+rVV10 can choose the wrong magnetic order, or give one to a crystal that really has none."], "caution": "The crystal's structure or ground state is in some doubt; see the notes after the results.", "values": {"band_gap_eV": 2.76, "gap_type": "indirect", "valence_top_at": "Γ", "conduction_bottom_at": "M", "least_direct_gap_eV": 2.86, "least_direct_gap_at": "Γ", "band_gap_with_spin_orbit_eV": null}, "structure": {"cell": {"a": 8.097, "c": 13.315}, "sites": [["Ba", "2c", "1/3", "2/3", 0.25], ["Hg", "2b", 0, 0, 0], ["Pa", "2d", "2/3", "1/3", 0.25], ["Br", "12i", 0.0389, 0.3989, 0.6271]], "relaxed_in": "r²SCAN+rVV10", "starting_structure": "a calculated one from the Alexandria database"}, "ground_state": {"method": "r²SCAN+rVV10", "program": "dft", "energy_above_hull_meV_per_atom": 122, "band_gap_eV": 1.22, "band_gap_with_spin_orbit_eV": 0.96, "magnetic_order": "ferromagnetic", "kind_of_order_is_decided_in_this_method": false}, "notes_on_the_results": {"notes": ["Both edges belong to the majority spin.", "HSE06 with spin–orbit coupling isn't set up here for magnets. The change that the coupling makes in r²SCAN+rVV10 would leave a gap of 2.51 eV, but what it does to this partly filled shell there needn't hold in HSE06.", "The remaining notes are on the crystal's structure and ground state.", "The crystal's relaxation moved far from the starting structure.", "The crystal's strongest bonds, judged by their lengths, formed layers before its relaxation, and now form a three-dimensional network.", "The ground state's moments on protactinium are the spins alone, without the orbital moments that spin–orbit coupling brings. The real moments on protactinium, and their order, may be quite different, or they may vanish.", "The magnetic order is undecided, since the lowest states are too close to rank with confidence. The spins lie 8.1 Å or more apart and hardly couple, so they would be paramagnetic at all but the lowest temperatures."]}, "run_times": {"this_property": ["HSE06 single point with band energies (18 atoms, 12 k-points, bands at 2 k-points, spin-polarised): 5.9 min on 16 vCPUs (Intel Xeon).", "HSE06 single point with band energies (18 atoms, 12 k-points, bands at 2 k-points, spin-polarised): 3.5 min on 32 vCPUs (Intel Xeon).", "PBEsol+U single point, 2 runs (18 atoms, 3 k-points, spin-polarised): 13 to 40 s each on 4 vCPUs (Intel Xeon).", "PBEsol+U search for the lowest filling of the orbitals (18 atoms, 3 k-points, spin-polarised, light settings): 11 s on 4 vCPUs (Intel Xeon).", "Together these used 3.5 vCPU-hours."]}}